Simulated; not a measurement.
{"material": "amorphous Si₆₇Al₃₃ oxynitride with 37% N", "nominal_atomic_percent": {"Al": 12.95, "N": 22.48, "O": 38.28, "Si": 26.29}, "how_its_cells_were_made": "The learned potential PET-MAD-S 1.6 cooled 6 melts of about 102 atoms (starting temperature 3800 to 4400 K) at 85 to 96 K/ps, with its pressure corrected to DFT's, to 45% of their starting temperature, and then to 300 K in a few ps. VASP, in r²SCAN+rVV10 without spin, then relaxed each glass's atoms and volume at 0 K. Springs kept the hot anions from pairing. So fast a quench leaves more disorder than a real glass has, and the composition may really crystallise or unmix.", "cell": "Number 4 of 6. One cell's values scatter about the glass's.", "atoms_in_the_cell": {"Al": 13, "N": 23, "O": 39, "Si": 27}, "structure": {"method": "A learned potential's quench, last relaxed in r²SCAN+rVV10 by our DFT code.", "cubic_cell_side_angstrom": 10.668, "positions_angstrom": {"Al": [[3.56, 4.0, 0.85], [7.43, 0.74, 10.46], [9.77, 7.64, 1.92], [0.17, 0.35, 1.09], [4.24, 6.38, 2.99], [10.59, 1.77, 4.65], [3.37, 10.08, 7.61], [10.58, 4.71, 4.95], [5.47, 1.61, 8.58], [8.56, 6.08, 6.97], [4.83, 7.63, 8.23], [8.52, 0.04, 2.81], [3.17, 2.25, 2.97]], "N": [[9.56, 5.18, 9.5], [7.18, 9.6, 0.3], [9.69, 10.64, 10.17], [8.73, 3.84, 1.23], [9.26, 7.68, 0.12], [10.33, 4.36, 3.18], [3.24, 3.6, 9.65], [5.42, 3.32, 7.95], [6.99, 5.38, 6.48], [10.05, 1.79, 8.02], [5.84, 5.74, 3.95], [5.66, 7.66, 2.23], [4.68, 6.98, 6.41], [2.59, 9.98, 5.94], [10.02, 6.06, 5.98], [7.31, 0.72, 8.46], [9.65, 9.59, 1.88], [8.43, 6.53, 2.74], [4.42, 9.89, 0.94], [7.3, 5.59, 10.12], [7.46, 3.78, 3.26], [9.13, 1.57, 3.56], [0.22, 3.19, 5.77]], "O": [[5.03, 0.25, 7.46], [1.37, 2.2, 3.56], [2.07, 2.11, 7.62], [7.89, 2.94, 6.9], [8.05, 2.77, 9.6], [5.73, 1.36, 10.36], [5.42, 7.53, 10.35], [10.64, 2.07, 1.4], [3.59, 0.93, 9.39], [0.62, 6.81, 8.31], [4.74, 5.8, 8.92], [0.89, 4.16, 8.31], [4.97, 9.5, 4.89], [1.43, 5.74, 10.49], [1.05, 10.32, 8.02], [1.81, 10.57, 1.41], [1.94, 6.88, 6.13], [3.51, 8.67, 8.51], [3.73, 1.96, 1.21], [0.08, 0.3, 5.49], [2.42, 8.12, 0.75], [4.51, 3.5, 3.04], [2.1, 3.64, 1.81], [5.72, 3.33, 5.3], [3.3, 5.81, 4.36], [0.63, 6.87, 2.13], [7.73, 1.26, 1.5], [3.67, 0.84, 3.83], [5.14, 4.77, 0.68], [6.25, 8.67, 8.04], [7.22, 9.8, 3.44], [3.01, 9.02, 3.24], [3.3, 4.79, 6.99], [0.09, 8.61, 6.38], [7.24, 10.1, 6.06], [3.17, 5.89, 1.68], [6.91, 7.71, 4.84], [8.47, 7.28, 8.18], [1.18, 1.44, 9.92]], "Si": [[5.67, 5.88, 10.35], [8.39, 2.03, 8.13], [8.75, 4.85, 2.62], [0.48, 7.09, 6.71], [2.87, 9.39, 1.63], [1.84, 6.65, 1.11], [0.6, 2.88, 7.33], [6.54, 9.4, 4.8], [2.46, 2.17, 9.21], [0.66, 3.15, 2.38], [8.39, 4.23, 10.32], [0.94, 9.98, 6.35], [0.09, 0.59, 8.99], [6.48, 3.75, 6.67], [8.61, 6.64, 9.65], [6.0, 6.42, 5.59], [8.88, 9.3, 0.29], [3.31, 6.09, 5.95], [8.33, 2.52, 2.39], [3.48, 10.06, 4.48], [5.77, 8.73, 0.83], [6.54, 10.14, 7.53], [0.52, 5.46, 9.18], [6.86, 6.95, 3.17], [4.1, 4.33, 8.34], [4.33, 0.78, 0.31], [5.88, 3.96, 3.8]]}}, "density": {"method": "The volume that VASP's r²SCAN+rVV10 gave after the learned potential's quench.", "known_error": "It was 4% from the measured density (root mean square) in 45 oxide glasses and dense films.", "g_per_cm3": 2.81}, "thermal_conductivity": {"method": "Calculated by the harmonic theory of Allen and Feldman, in r²SCAN+rVV10 without spin, by our plane-wave PAW DFT code. That relaxed the cell's atoms again at its volume, to 0.003 eV/Å, and found its force constants by perturbation theory, at 500 eV and Γ. They were interpolated to 4×4×4 wavevectors, with the long-ranged forces of the Born charges. A mode's diffusivity sums its couplings to the others by the heat flux, and we gave that sum's delta function a Gaussian's standard deviation of 1.6 meV, which is four spacings of the lower half of the modes. The modes have Bose–Einstein statistics, and the structure is frozen at every temperature. Anharmonicity, the long free paths of sound waves, any electrons' heat and a film's interfaces are left out.", "known_error": "It usually reads low, and it failed its check on films. For about 55 bulk oxide glasses at room temperature, it gave a median 0.8 of the measured value, and 0.65 to 1.1 for eight in ten. About a quarter of those were measured as diffusivities, which we multiplied by our own heat capacities. For 19 oxide and nitride films the median was 0.8 too, but that range was 0.5 to 1.6, and it predicted the changes between one laboratory's films no better than assuming none. In–Zn and In–Ga–Zn oxides read 0.45 to 0.75, and no oxide of Hf or Zr could be checked. Other temperatures are nearly unchecked, and the cold values can be much lower still, as Si₃N₄'s was at 100 K.", "at_300_k_w_per_m_k": 1.23, "along_x_y_and_z_at_300_k_w_per_m_k": [1.25, 1.24, 1.21], "by_temperature_w_per_m_k": {"100 K": 0.512, "150 K": 0.78, "200 K": 0.978, "250 K": 1.12, "300 K": 1.23, "400 K": 1.38, "500 K": 1.47, "600 K": 1.52}}, "dielectric_response": {"method": "Perturbation theory in r²SCAN+rVV10 by our DFT code, on a shifted 2×2×2 mesh, with the ions' part from the harmonic modes at Γ. One soft mode can dominate that part in a cell.", "known_error": "These weren't themselves checked against measurements. In 356 oxide cells both constants were a median 2% above those of a method in VASP, whose static constant erred by about 25% against measured oxides. That one was 1.6 to 1.8 times too high for five of nine films with much La or Zr, and only 0.4 to 0.6 of the four highest measured constants, those of Nb₂O₅, SrTa₂O₆, LaLuO₃ and a bismuth borate.", "electronic_dielectric_constant": 3.03, "static_dielectric_constant": 8.12, "mean_born_charges_e": {"Al": 2.79, "N": -2.18, "O": -1.86, "Si": 3.19}}, "run_times": ["r²SCAN+rVV10 relaxation, perturbation theory with a field and Allen–Feldman sums in our DFT code (102 atoms): 391 s on 16 vCPUs (AMD EPYC)."]}